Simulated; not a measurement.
{"formula": "Zr4IrPd", "space_group": "Cmmm", "property": "electric field gradients and quadrupole couplings", "method": {"name": "r²SCAN", "program": "our DFT code", "known_error": "These runs use's own PAW data, which differ from the ground state's."}, "notes": ["The gradients are for atoms at rest. Vzz is the tensor's principal value of largest size. A coupling is the size of eQVzz/h, for the isotope's tabulated quadrupole moment Q (Stone, IAEA, INDC(NDS)-0833, 2021). A site's number counts its element's sites in the structure's order.", "Spin–orbit coupling is left out, which can move the gradients at and beside Ir. In our tests it moved some heavy elements' by next to nothing, and Bi's in Bi₂Se₃ by over half."], "caution": "Some of these results are doubtful; see the notes after them.", "values": {"sites": {"Zr1": {"Vzz_1e21_V_per_m2": 3.84, "asymmetry": 0.72, "isotope": "91Zr", "quadrupole_coupling_size_MHz": 16.3, "highest_NQR_line_MHz": 4.53}, "Zr2": {"Vzz_1e21_V_per_m2": -2.55, "asymmetry": 0.88, "isotope": "91Zr", "quadrupole_coupling_size_MHz": 10.8, "highest_NQR_line_MHz": 2.93}, "Ir": {"Vzz_1e21_V_per_m2": -15.2, "asymmetry": 0.05, "Vzz_axis": "along b", "isotope": "191Ir", "quadrupole_coupling_size_MHz": 299, "highest_NQR_line_MHz": 150}, "Pd": {"Vzz_1e21_V_per_m2": -5.81, "asymmetry": 0.0, "isotope": "105Pd", "quadrupole_coupling_size_MHz": 92.7, "highest_NQR_line_MHz": 27.8}}}, "structure": {"cell": {"a": 4.705, "b": 10.66, "c": 4.696}, "sites": [["Zr", "4i", 0, 0.3443, 0], ["Zr", "4j", 0, 0.1537, 0.5], ["Ir", "2a", 0, 0, 0], ["Pd", "2c", 0.5, 0, 0.5]], "relaxed_in": "r²SCAN", "starting_structure": "a calculated one from the Open Quantum Materials Database"}, "ground_state": {"method": "r²SCAN", "program": "our DFT code", "energy_above_hull_meV_per_atom": 31, "magnetic_order": "none"}, "notes_on_the_results": {"notes": ["By Löwdin's projections in our DFT code, Ir's d orbitals hold 8.03 electrons, and dxy + dx²−y² − (dxz + dyz)/2 − dz² is +0.10, with z along the axis of Vzz. These counts move charge from anions to cations, so they compare only between sites with like neighbours, and to about 0.03 electron. A positive imbalance makes Vzz more positive, but uneven p orbitals, which aren't counted, often outweigh it.", "The gradient at Pd is what is left of large parts that cancel. In our repeats of gradients over 0.3 × 10²¹ V/m² that passed our other checks, our DFT code's and VASP's sizes differed by over a quarter at 3 of 36 sites of Pd.", "The gradient at Ir is less sure than the known error says.", "At Zr1, Zr2 and Pd, a coarser mesh of k-points may change the gradient by up to a quarter, or by 0.04 × 10²¹ V/m² where it is small.", "Where the asymmetry is near 1, Vzz's sign and axis say little."]}, "run_times": {"this_property": ["Our DFT code, r²SCAN single point with electric field gradients (6 atoms, 3,456 k-points): 81 s on 4 vCPUs (Intel Xeon).", "Our DFT code, r²SCAN single point with electric field gradients on a coarser k-mesh as a check (6 atoms, 1,512 k-points): 36 s on 4 vCPUs (Intel Xeon).", "Our DFT code, r²SCAN single point (6 atoms, 864 k-points): 15 s on 4 vCPUs (AMD EPYC).", "Together these used 8.8 vCPU-minutes."]}}